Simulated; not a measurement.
{"formula": "RbMo2O2F9", "space_group": "P2/c", "property": "refractive index and optical absorption", "method": {"name": "r²SCAN+rVV10 by independent particles, moved to HSE06's gap, without excitons, local fields, phonons or spin–orbit coupling", "program": "dft", "known_error": "In our tests on 54 crystals with direct gaps over 1.2 eV, it missed the refractive index measured below the gap by 3% on average, while Abbe numbers were about a quarter too high, and absorption near the edge was often only half the measured."}, "notes": ["Local fields would lower the index and the absorption most for light polarised perpendicular to its layers. In our tests on four layered semiconductors, that index less the one within the layers was 0.2 to 0.6 too high, so a large birefringence may be half the real one, and a small one many times too small or of the wrong sign.", "The onsets share the error of HSE06's gap. In our tests on 35 oxides of early transition metals to which it gave over 4 eV, HSE06's gap was always wider than the measured one, mostly an edge of absorption, by 1.0 eV on average.", "Coordinates of k are in the reciprocal axes of the conventional cell.", "The remaining notes are on the crystal's structure and ground state.", "In a wide-gap oxide of Ti, V, Nb, Ta, Mo or W, the gap in r²SCAN+rVV10 is typically 0 to 15% below the measured edge of absorption, by our tests."], "structure": {"cell": {"a": 5.57, "b": 5.108, "c": 14.696, "beta": 106.13}, "sites": [["Rb", "2e", 0, 0.1635, 0.25], ["Mo", "4g", 0.358, 0.2568, 0.6069], ["O", "4g", 0.2466, 0.3821, 0.4993], ["F", "2f", 0.5, 0.9017, 0.25], ["F", "4g", 0.11, 0.369, 0.6618], ["F", "4g", 0.1956, 0.0661, 0.0892], ["F", "4g", 0.3571, 0.0903, 0.9068], ["F", "4g", 0.444, 0.4627, 0.3361]], "relaxed_in": "r²SCAN+rVV10", "starting_structure": "a guess, made by putting other elements into another crystal's structure, and relaxing or resizing it with learned potentials"}, "values": {"refractive_index_at_long_wavelengths": 1.7, "electronic_permittivity": 2.89, "refractive_index_at_589_nm": 1.73, "refractive_index_at_589_nm_by_polarisation": {"at 7° from a": 1.68, "along b": 1.7, "nearly perpendicular to the ab plane": 1.8}, "birefringence_at_long_wavelengths": 0.109, "birefringence_at_589_nm": 0.116, "abbe_number": 38, "onset_of_direct_absorption_at_1_per_μm_eV": 5.53, "onset_above_band_gap_eV": 0.07, "onset_of_direct_absorption_at_10_per_μm_eV": 6.32, "direct_absorption_at_589_nm_per_μm": 0, "efficiency_of_an_ideal_solar_cell_0.5_μm_thick_by_direct_absorption_percent": 0.0}, "ground_state": {"method": "r²SCAN+rVV10", "program": "dft", "energy_above_hull_meV_per_atom": 0, "magnetic_order": "none"}, "notes_on_the_results": {"notes": ["Every transition is moved up by 1.36 eV, which makes the least direct gap 5.46 eV, as in HSE06. That is also its band gap.", "The transition across r²SCAN+rVV10's least direct gap, at the zone-boundary point k = (0, 0.5, 0), is forbidden or nearly so: its Kane energy 2|p|²/m is under 0.01 eV. The first transition at that point whose mean Kane energy is 1 eV or more lies 1.23 eV higher.", "The polarisations' onsets lie close together: their spread, from where one reaches 1 per μm to where all do, is 0.07 eV.", "Up to 12 eV, the mean ε₂, smoothed by 0.1 eV, has peaks of 7.1 at 7.1 eV, 0.96 at 8.8 eV, 4.1 at 10.7 eV and 5.0 at 11.5 eV."]}, "run_times": {"this_property": ["HSE06 single point with band energies (28 atoms, 18 k-points, bands at 6 k-points): 48 s on 16 vCPUs (Intel Xeon).", "r²SCAN+rVV10 single point with independent-particle optics (28 atoms, 50 k-points, 218 bands, k·p interpolation between the k-points): 45 s on 16 vCPUs (Intel Xeon).", "r²SCAN+rVV10 single point with independent-particle optics (28 atoms, 50 k-points, 1 k-point for the optics, 69 empty bands): 12 s on 16 vCPUs (AMD EPYC).", "Together these used 28 vCPU-minutes."]}}